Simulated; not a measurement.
{"formula": "MnSnRuO6", "space_group": "P4_2nm", "property": "relaxed structure and formation energy", "method": {"name": "r²SCAN+U (U = 1.7 eV on Mn)", "program": "dft", "known_error": "On oxides and halides with a U in our tests, it missed measured formation enthalpies by 0.03 eV per atom and volumes by 1% on average. Its competing phases and elements may have used one too. Put on one zero, their energies agreed within 0.13 meV per atom in nine of ten, but about one magnetic run in fifty ended in another state."}, "notes": ["A learned potential took the relaxation's first steps, and DFT finished it. No distortion of lower symmetry was looked for, except any that an order of spins or orbitals brings, so the crystal may be unstable against one.", "The values with spin–orbit coupling rest on a further run, with no atom moved and the spins started along c. All the others leave it out.", "The hull is built from a list of measured and predicted phases of these elements, in the same method. Most of those were relaxed by a learned potential and then loosely by DFT, which in a few left the potential's cell as it was.", "The energies of the metals with a U, and of O₂, F₂ and Cl₂, each have a shift that is fitted to measured formation enthalpies.", "A label such as O1 counts that element's sites, in the structure's order.", "Our list of phases has no other structure of this formula, so none was compared.", "The magnetic orders were compared without spin–orbit coupling, which is strong on Ru, and can change which is lowest.", "r²SCAN+U can choose the wrong magnetic order, or give one to a crystal that really has none."], "caution": "Some of these results are doubtful; see the notes after them.", "structure": {"cell": {"a": 4.574, "c": 9.219}, "sites": [["Mn", "2a", 0, 0, 0], ["Sn", "2a", 0, 0, 0.3329], ["Ru", "2a", 0, 0, 0.6663], ["O", "4c", 0.1839, 0.1839, 0.8387], ["O", "4c", 0.2007, 0.2007, 0.5031], ["O", "4c", 0.1961, 0.1961, 0.1583]], "relaxed_in": "r²SCAN+U (U = 1.7 eV on Mn)", "before_relaxation": {"source": "a calculated one from the Alexandria database", "space_group": "P4_2nm", "cell": {"a": 4.629, "c": 9.62}, "sites": [["Mn", "2a", 0, 0, 0], ["Sn", "2a", 0, 0, 0.3328], ["Ru", "2a", 0, 0, 0.6654], ["O", "4c", 0.1883, 0.1883, 0.8265], ["O", "4c", 0.1985, 0.1985, 0.5053], ["O", "4c", 0.2082, 0.2082, 0.1645]]}}, "values": {"formation_energy_eV_per_atom": -1.658, "energy_above_hull_meV_per_atom": 46, "band_gap_eV": 0.16, "gap_is_direct": false, "least_direct_gap_eV": 0.22, "density_g_per_cm3": 6.38, "volume_Å3_per_atom": 10.71, "magnetic_order": "ferrimagnetic", "kind_of_order_is_decided_in_this_method": true, "net_moment_μB_per_formula_unit": 1.0, "formation_energy_with_spin_orbit_eV_per_atom": -1.656, "band_gap_with_spin_orbit_eV": 0.17, "dimensions_of_bonding": 3, "is_polar": true, "nearest_neighbours_Å": {"Mn–O": 1.9, "Ru–O": 1.97, "Sn–O": 2.04}, "neighbours": {"Mn": "6 O (2 at 1.90, 2 at 1.93 and 2 at 1.94 Å) [MnO₆ octahedron, angles 77 to 100°]", "Sn": "6 O (2 at 2.04 and 4 at 2.05 Å) [SnO₆ octahedron, angles 76 to 102°]", "Ru": "6 O (2 at 1.97, 2 at 1.98 and 2 at 1.99 Å) [RuO₆ octahedron, angles 74 to 102°]", "O1": "1 Mn at 1.90 Å, 1 Ru at 1.98 Å and 1 Sn at 2.05 Å", "O2": "1 Mn at 1.94 Å, 1 Ru at 1.99 Å and 1 Sn at 2.04 Å", "O3": "1 Mn at 1.93 Å, 1 Ru at 1.97 Å and 1 Sn at 2.05 Å"}, "shortest_distances_of_other_pairs_Å": {"Mn–Sn": 3.07, "Sn–Ru": 3.07, "Mn–Ru": 3.08}, "lowest_mixture_of_other_formulas": [{"formula": "Mn2RuO6", "space_group": "P4_2/mnm", "share_of_atoms": 0.5, "formation_energy_eV_per_atom": -1.667, "structure_is_from": "our own calculations"}, {"formula": "SnO2", "space_group": "P4_2/mnm", "share_of_atoms": 0.333, "formation_energy_eV_per_atom": -1.968, "structure_is_from": "the Materials Project"}, {"formula": "RuO2", "space_group": "P4_2/mnm", "share_of_atoms": 0.167, "formation_energy_eV_per_atom": -1.292, "structure_is_from": "the Materials Project"}], "energy_above_that_mixture_meV_per_atom": 46}, "notes_on_the_results": {"notes": ["Through its 6 O, Mn shares edges with 1 Sn and 1 Ru, and corners with 4 Sn and 4 Ru. Through its 6 O, Sn shares edges with 1 Mn and 1 Ru, and corners with 4 Mn and 4 Ru. Through its 6 O, Ru shares edges with 1 Mn and 1 Sn, and corners with 4 Mn and 4 Sn.", "The formation energy is relative to Mn's fitted energy, grey Sn, hcp Ru and O₂'s fitted energy.", "Occupations of the d shells' natural orbitals, out of 1 for each spin, with U = 1.7 eV on Mn: Mn, majority 0.99 × 3, 0.57, 0.48 and minority 0.30, 0.29, 0.14, 0.13, 0.07.", "The electrons with a U may settle in several states, and this is the lowest that a search found in this cell.", "The band gap is indirect, from a point near k = (0.5, 0.29, 0.5) to a point near k = (0.17, 0.17, 0). Both edges of the gap belong to the majority spin. The least direct gap within one spin lies at a point near k = (0.5, 0.29, 0.5). Here k is in the reciprocal axes of the conventional cell.", "Spin–orbit coupling changes the gap by at most a third, and on average narrows the direct gaps by under a third of the least one, so the bands are taken not to be inverted by it.", "The crystal has moments on Ru, which has no U, and in our tests on such compounds so narrow a gap in r²SCAN+U was typically a seventh of HSE06's."]}, "run_times": {"relaxation_and_ground_state": ["The learned potential PET-OMat, first guess at the structure, which DFT may not use (18 atoms): 14 s on 4 vCPUs (AMD EPYC).", "r²SCAN+U single point, 22 runs (18 atoms): from 12 s (32 k-points, spin-polarised, light settings) to 51 s (192 k-points, spin-polarised) on 4 vCPUs (AMD EPYC), summing to 11 min.", "r²SCAN+U single point, 12 runs (spin-polarised): from 14 s (36 atoms, 75 k-points, light settings) to 39 s (36 atoms, 64 k-points, light settings) on 16 vCPUs (AMD EPYC), summing to 4.6 min.", "r²SCAN+U search for the lowest filling of the orbitals, 2 runs (18 atoms, 16 k-points, spin-polarised, light settings): 15 to 50 s each on 4 vCPUs (AMD EPYC).", "r²SCAN+U relaxation, 2 runs (18 atoms, spin-polarised): 22 s (100 k-points, 6 steps) and 43 s (192 k-points, 9 steps) on 16 vCPUs (AMD EPYC).", "r²SCAN+U single point with band energies, 3 runs (18 atoms, 192 k-points, spin-polarised): from 16 s (bands at 21 k-points) to 27 s (bands at 75 k-points) on 16 vCPUs (AMD EPYC), summing to 65 s.", "r²SCAN+U single point with band energies (18 atoms, 64 k-points, bands at 15 k-points, spin-polarised): 27 s on 4 vCPUs (AMD EPYC).", "r²SCAN+U+SOC single point with band energies, 2 runs (18 atoms, 64 k-points): 85 s (bands at 15 k-points) and 7.5 min (with a search for the band edges over many further k-points) on 16 vCPUs (AMD EPYC).", "Together these used 5.0 vCPU-hours."]}}